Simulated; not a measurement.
{"material": "amorphous Si₃N₄ on SiGe₃", "family": "amorphous insulators on silicon, germanium and other cubic channels", "design": {"channel": "SiGe3", "host": "Si", "guest": null, "share": 0.4, "nitrogen": 1}, "what": "one periodic stack of amorphous Si₃N₄ and SiGe₃(001), with two interfaces", "formula": "Ge64N104Si94", "method": "A stack is periodic, with two abrupt interfaces on SiGe₃(001), and has no native oxide, interlayer, hydrogen or fixed charge. The insulator has just enough extra anions to take the electrons of the faces' cut bonds. The channel is an unstrained, ordered cell of eight atoms, and not a random alloy. The insulator was melted and quenched between the faces by the learned potential PET-MAD, with every mass set to 25 u, under restraints that keep the channel whole, its back bonds free of anions, the anions apart and the film unpolarised. Then r²SCAN relaxed it for up to about eight steps at one k-point, with the channel's inner planes held, and lined up the two sides by the potentials at their atoms. The insulator's edges are medians over 4 cells of the glass alone, which PET-MAD quenched and r²SCAN relaxed. They are from PBE0 with 1/ε∞ of exact exchange, in one snapshot of PET-MAD's zero-point and 300 K vibrations. The channel's edges are HSE06's at r²SCAN's lattice, with the valence edge raised as spin–orbit coupling raises r²SCAN's. The code is our DFT code, but for the channel's lattice and spin–orbit shift and the glass's ε∞, which are VASP's.", "check_against_measurements": {"summary": "This method failed its check, against internal photoemission from one group on 12 channels and photoemission from seven groups on silicon. Between channels, a change in the insulator's conduction edge over the channel's valence edge was 0.68 eV off (root mean square), where 0.5 was allowed and predicting no change gives 0.70. A change of insulator was 0.69 eV off for electrons, against 0.64, and 0.87 for holes, against 0.92. Without silica, both were about twice as far off as predicting no change. Against internal photoemission, the conduction edges of insulators other than silica lay 0.5 eV too low on silicon, on average, and 0.5 eV too high on germanium. Barriers for holes were 0.7 eV too high on average, and Al₂O₃'s and HfO₂'s on silicon 0.9 to 2.3 eV too high. Nine of the alloy channels weren't compared, SiGe among them. The channel's gap, which the barrier for electrons subtracts, is unchecked, as are the density, the permittivity and the bonds.", "properties": {}}, "caveats": ["The potential feels no long-range field, and it sets where the ions near the interface end up, and so the interface's dipole. Melting eight pairs again in r²SCAN moved their mean barriers by up to 0.7 eV, and the standard errors leave that out.", "A stack has a gap if r²SCAN gives it over 0.3 eV at its one k-point. The others are averaged in, and the mean is unsound if they are the majority.", "By our own rule, a cell is partly crystallised if its cations' strongest Bragg peak is over half a perfect crystal's. Glassy ones have 0.15 to 0.4 of it, and some lie between.", "The hybrid's gaps of these glasses can miss those of real films by about 2 eV either way. Silica's is 9.9 eV against a measured 8.9 (Afanas'ev and Stesmans, 2000)."], "this_stack": {"electron_barrier_ev": null, "hole_barrier_ev": null, "r2scan_gap_at_one_k_point_ev": 0.084}, "mean_of_all_stacks": {"electron_barrier_ev": null, "hole_barrier_ev": null, "percent_with_a_gap": 0.0}, "partly_crystallised": false, "strongest_bragg_peak_of_the_cations": 0.189, "mean_atom_of_the_channel_faces": {"bonds_to_insulator_anions": 1.938, "bonds_to_insulator_cations": 0.25, "bonds_along_the_face": 0.0, "share_with_under_four_bonds": 0.125}, "largest_force_left_ev_angstrom": 0.068, "quench_ps": 13.8, "structure_from_learned_potential": {"lattice_angstrom": [[11.229, 0.0, 0.0], [0.0, 11.229, 0.0], [0.0, 0.0, 32.392]], "sites_fractional": [["Ge", 0.9963, 0.9966, 0.4354], ["Ge", 0.2607, 0.2731, 0.4398], ["Ge", 0.9802, 0.4951, 0.4263], ["Ge", 0.2771, 0.768, 0.4523], ["Ge", 0.4824, 0.9853, 0.4248], ["Ge", 0.7704, 0.2727, 0.4238], ["Ge", 0.4826, 0.4693, 0.4406], ["Ge", 0.7554, 0.8019, 0.4376], ["Ge", 0.3593, 0.1315, 0.3911], ["Ge", 0.3687, 0.6223, 0.3993], ["Ge", 0.8862, 0.1257, 0.3859], ["Ge", 0.8554, 0.6398, 0.3918], ["Si", 0.1247, 0.3756, 0.3902], ["Si", 0.1399, 0.8735, 0.3977], ["Si", 0.6112, 0.3744, 0.3884], ["Si", 0.6283, 0.8823, 0.3837], ["Si", 0.245, 0.9968, 0.349], ["Si", 0.2496, 0.5021, 0.35], ["Si", 0.7527, 0.0046, 0.3449], ["Si", 0.7426, 0.5012, 0.3483], ["Ge", 0.0098, 0.2536, 0.3449], ["Ge", 0.004, 0.7541, 0.3511], ["Ge", 0.4954, 0.2451, 0.3466], ["Ge", 0.4986, 0.7433, 0.3494], ["Ge", 0.1264, 0.1236, 0.3033], ["Ge", 0.3736, 0.3764, 0.3033], ["Ge", 0.1264, 0.6236, 0.3033], ["Ge", 0.3736, 0.8764, 0.3033], ["Ge", 0.6264, 0.1236, 0.3033], ["Ge", 0.8736, 0.3764, 0.3033], ["Ge", 0.6264, 0.6236, 0.3033], ["Ge", 0.8736, 0.8764, 0.3033], ["Ge", 0.0014, 0.9986, 0.259], ["Ge", 0.2486, 0.2514, 0.259], ["Ge", 0.0014, 0.4986, 0.259], ["Ge", 0.2486, 0.7514, 0.259], ["Ge", 0.5014, 0.9986, 0.259], ["Ge", 0.7486, 0.2514, 0.259], ["Ge", 0.5014, 0.4986, 0.259], ["Ge", 0.7486, 0.7514, 0.259], ["Ge", 0.3736, 0.1236, 0.2157], ["Ge", 0.3736, 0.6236, 0.2157], ["Ge", 0.8736, 0.1236, 0.2157], ["Ge", 0.8736, 0.6236, 0.2157], ["Si", 0.1264, 0.3764, 0.2157], ["Si", 0.1264, 0.8764, 0.2157], ["Si", 0.6264, 0.3764, 0.2157], ["Si", 0.6264, 0.8764, 0.2157], ["Si", 0.2486, 0.9986, 0.1733], ["Si", 0.2486, 0.4986, 0.1733], ["Si", 0.7486, 0.9986, 0.1733], ["Si", 0.7486, 0.4986, 0.1733], ["Ge", 0.0014, 0.2514, 0.1733], ["Ge", 0.0014, 0.7514, 0.1733], ["Ge", 0.5014, 0.2514, 0.1733], ["Ge", 0.5014, 0.7514, 0.1733], ["Ge", 0.1264, 0.1236, 0.13], ["Ge", 0.3736, 0.3764, 0.13], ["Ge", 0.1264, 0.6236, 0.13], ["Ge", 0.3736, 0.8764, 0.13], ["Ge", 0.6264, 0.1236, 0.13], ["Ge", 0.8736, 0.3764, 0.13], ["Ge", 0.6264, 0.6236, 0.13], ["Ge", 0.8736, 0.8764, 0.13], ["Ge", 0.0, 0.9964, 0.0824], ["Ge", 0.2634, 0.2373, 0.0896], ["Ge", 0.9975, 0.5045, 0.0858], ["Ge", 0.2453, 0.7525, 0.0843], ["Ge", 0.5062, 0.9947, 0.085], ["Ge", 0.7506, 0.2525, 0.087], ["Ge", 0.4989, 0.5019, 0.0869], ["Ge", 0.7438, 0.7635, 0.0867], ["Ge", 0.3662, 0.1002, 0.0424], ["Ge", 0.3779, 0.6298, 0.0414], ["Ge", 0.8737, 0.1362, 0.0408], ["Ge", 0.8579, 0.6322, 0.0448], ["Si", 0.142, 0.374, 0.0545], ["Si", 0.1312, 0.8763, 0.0375], ["Si", 0.6279, 0.3802, 0.047], ["Si", 0.6433, 0.8973, 0.0383], ["Si", 0.2359, 0.0065, 0.9896], ["Si", 0.2924, 0.4519, 0.0139], ["Si", 0.7263, 0.072, 0.9902], ["Si", 0.7327, 0.5116, 0.0025], ["Ge", 0.0536, 0.2293, 0.0097], ["Ge", 0.9882, 0.7513, 0.9997], ["Ge", 0.4963, 0.2461, 0.0117], ["Ge", 0.5398, 0.7351, 0.0041], ["Si", 0.2861, 0.1745, 0.5876], ["Si", 0.4777, 0.1817, 0.7386], ["N", 0.3963, 0.8037, 0.601], ["N", 0.7774, 0.131, 0.6778], ["Si", 0.9663, 0.6074, 0.7406], ["N", 0.7584, 0.7046, 0.8284], ["Si", 0.9511, 0.5255, 0.8682], ["N", 0.6942, 0.3532, 0.7089], ["N", 0.9255, 0.7082, 0.7036], ["N", 0.0988, 0.5461, 0.4562], ["N", 0.6295, 0.4189, 0.9332], ["Si", 0.6384, 0.7718, 0.7986], ["Si", 0.2651, 0.7572, 0.6239], ["Si", 0.8626, 0.14, 0.9092], ["N", 0.0083, 0.4374, 0.906], ["N", 0.4026, 0.9553, 0.8307], ["N", 0.8504, 0.4037, 0.4546], ["N", 0.0283, 0.3747, 0.6019], ["Si", 0.7443, 0.4828, 0.4875], ["N", 0.5066, 0.7966, 0.9544], ["N", 0.1774, 0.0186, 0.8694], ["N", 0.3166, 0.9553, 0.952], ["N", 0.1885, 0.3725, 0.8113], ["N", 0.6136, 0.1663, 0.759], ["Si", 0.3926, 0.9288, 0.566], ["N", 0.2012, 0.7103, 0.503], ["N", 0.3036, 0.222, 0.6383], ["N", 0.7176, 0.596, 0.6812], ["Si", 0.3284, 0.6358, 0.902], ["N", 0.0134, 0.666, 0.874], ["N", 0.376, 0.2784, 0.5576], ["Si", 0.8612, 0.7581, 0.7917], ["N", 0.4075, 0.5258, 0.9282], ["Si", 0.3689, 0.3681, 0.9326], ["N", 0.8983, 0.8106, 0.6187], ["N", 0.0057, 0.8547, 0.5379], ["Si", 0.0116, 0.9851, 0.7725], ["Si", 0.9222, 0.8296, 0.6718], ["Si", 0.7252, 0.1562, 0.6257], ["N", 0.8377, 0.4516, 0.9689], ["Si", 0.1551, 0.9445, 0.6986], ["N", 0.603, 0.655, 0.8966], ["N", 0.6629, 0.7462, 0.6073], ["Si", 0.3985, 0.6357, 0.7568], ["Si", 0.0958, 0.1652, 0.5167], ["N", 0.2587, 0.561, 0.8611], ["Si", 0.7803, 0.4679, 0.7034], ["N", 0.85, 0.2421, 0.6087], ["N", 0.0175, 0.0525, 0.4913], ["Si", 0.2578, 0.4115, 0.8571], ["N", 0.0738, 0.5003, 0.7417], ["Si", 0.4321, 0.5578, 0.6616], ["N", 0.1994, 0.448, 0.5317], ["N", 0.4686, 0.2619, 0.9125], ["N", 0.5745, 0.2357, 0.6157], ["N", 0.0058, 0.9525, 0.6779], ["N", 0.52, 0.178, 0.6899], ["Si", 0.3364, 0.3658, 0.7908], ["N", 0.9997, 0.2864, 0.5214], ["N", 0.543, 0.9408, 0.8983], ["Si", 0.5604, 0.555, 0.934], ["Si", 0.1259, 0.5715, 0.5052], ["Si", 0.6847, 0.6023, 0.6287], ["Si", 0.7447, 0.8598, 0.6262], ["N", 0.774, 0.2024, 0.4762], ["N", 0.0342, 0.1011, 0.8091], ["N", 0.4079, 0.8726, 0.4618], ["N", 0.5671, 0.1516, 0.8426], ["N", 0.2236, 0.073, 0.7035], ["Si", 0.6869, 0.0964, 0.4963], ["Si", 0.6158, 0.2653, 0.9304], ["N", 0.6192, 0.1392, 0.5422], ["Si", 0.7775, 0.4168, 0.9202], ["N", 0.8023, 0.1348, 0.8106], ["N", 0.1471, 0.7625, 0.5897], ["Si", 0.4419, 0.2234, 0.8613], ["N", 0.6187, 0.6005, 0.9829], ["N", 0.7708, 0.6149, 0.5155], ["Si", 0.5163, 0.7055, 0.5884], ["Si", 0.6725, 0.21, 0.7076], ["Si", 0.9271, 0.1771, 0.7809], ["N", 0.6047, 0.5216, 0.4739], ["N", 0.3615, 0.4835, 0.759], ["N", 0.2362, 0.3404, 0.9046], ["N", 0.3733, 0.3509, 0.9857], ["N", 0.7651, 0.2593, 0.9107], ["Si", 0.0538, 0.706, 0.9256], ["Si", 0.8648, 0.3045, 0.5005], ["N", 0.8853, 0.8885, 0.4581], ["N", 0.2176, 0.774, 0.8228], ["Si", 0.8317, 0.4212, 0.7884], ["N", 0.5865, 0.0183, 0.4683], ["N", 0.1807, 0.3308, 0.7023], ["Si", 0.8036, 0.9881, 0.8257], ["N", 0.7674, 0.8524, 0.6784], ["N", 0.3923, 0.767, 0.8834], ["N", 0.1314, 0.1625, 0.5728], ["N", 0.2209, 0.2194, 0.4925], ["Si", 0.8439, 0.5306, 0.5512], ["N", 0.0022, 0.6961, 0.7823], ["N", 0.9163, 0.4224, 0.6769], ["N", 0.4208, 0.4059, 0.6756], ["N", 0.3954, 0.3547, 0.8391], ["Si", 0.9331, 0.091, 0.6866], ["N", 0.0617, 0.3425, 0.9692], ["Si", 0.6071, 0.8051, 0.914], ["Si", 0.672, 0.2158, 0.8059], ["Si", 0.6587, 0.9958, 0.5589], ["N", 0.8899, 0.0069, 0.8761], ["Si", 0.7636, 0.7237, 0.7066], ["Si", 0.5381, 0.8837, 0.4915], ["N", 0.958, 0.3179, 0.7633], ["N", 0.8158, 0.0359, 0.9479], ["N", 0.3637, 0.264, 0.753], ["N", 0.6396, 0.7773, 0.4779], ["N", 0.2931, 0.6244, 0.6507], ["N", 0.9425, 0.0854, 0.7394], ["Si", 0.3029, 0.3401, 0.5155], ["Si", 0.3046, 0.0583, 0.851], ["N", 0.9976, 0.5453, 0.5413], ["N", 0.2284, 0.8292, 0.6726], ["N", 0.9794, 0.8289, 0.9454], ["N", 0.8109, 0.5345, 0.8881], ["Si", 0.4559, 0.2628, 0.6513], ["N", 0.4425, 0.654, 0.7066], ["N", 0.1988, 0.7121, 0.9138], ["Si", 0.1926, 0.1909, 0.6755], ["N", 0.2569, 0.7002, 0.7471], ["N", 0.5135, 0.6583, 0.5402], ["Si", 0.865, 0.9067, 0.9215], ["N", 0.7334, 0.7592, 0.757], ["N", 0.9028, 0.9029, 0.7994], ["N", 0.8037, 0.5183, 0.6044], ["Si", 0.3727, 0.8019, 0.8315], ["Si", 0.9868, 0.4732, 0.9583], ["N", 0.1194, 0.8997, 0.7515], ["Si", 0.5011, 0.188, 0.5698], ["Si", 0.0608, 0.4169, 0.7875], ["Si", 0.0453, 0.0782, 0.8612], ["N", 0.8342, 0.5272, 0.75], ["N", 0.6178, 0.1777, 0.9756], ["Si", 0.1466, 0.767, 0.7749], ["N", 0.9528, 0.4642, 0.8211], ["N", 0.7851, 0.3972, 0.5303], ["Si", 0.3245, 0.3852, 0.7161], ["N", 0.268, 0.9297, 0.5383], ["N", 0.5311, 0.5794, 0.6231], ["N", 0.5372, 0.9094, 0.5442], ["Si", 0.0032, 0.7951, 0.5844], ["N", 0.0088, 0.1876, 0.8985], ["N", 0.4781, 0.727, 0.7967], ["Si", 0.171, 0.823, 0.5374], ["N", 0.3751, 0.3703, 0.4684], ["N", 0.6599, 0.9215, 0.8225], ["N", 0.7069, 0.0021, 0.609], ["Si", 0.9132, 0.9428, 0.5073], ["N", 0.0368, 0.6137, 0.9685], ["Si", 0.0874, 0.3098, 0.9178], ["Si", 0.4113, 0.8812, 0.9238], ["Si", 0.0623, 0.4082, 0.5516], ["Si", 0.5474, 0.9951, 0.8477], ["Si", 0.0133, 0.2211, 0.6073], ["Si", 0.8877, 0.3959, 0.6238], ["Si", 0.6199, 0.6503, 0.5063], ["Si", 0.297, 0.7107, 0.6958], ["N", 0.7765, 0.9904, 0.5249], ["Si", 0.0371, 0.3849, 0.7079], ["N", 0.1397, 0.1159, 0.9877], ["N", 0.402, 0.0721, 0.5846], ["N", 0.039, 0.1836, 0.6589], ["N", 0.7603, 0.8016, 0.9104], ["Si", 0.1622, 0.683, 0.8606], ["N", 0.7145, 0.3573, 0.8085], ["Si", 0.7446, 0.668, 0.879]]}, "structure_after_r2scan": {"lattice_angstrom": [[11.229, 0.0, 0.0], [0.0, 11.229, 0.0], [0.0, 0.0, 32.392]], "sites_fractional": [["Ge", 0.9912, 0.996, 0.4327], ["Ge", 0.256, 0.2703, 0.4372], ["Ge", 0.9745, 0.4911, 0.425], ["Ge", 0.2722, 0.767, 0.4501], ["Ge", 0.4794, 0.9837, 0.4218], ["Ge", 0.7636, 0.2709, 0.4216], ["Ge", 0.4788, 0.4654, 0.4382], ["Ge", 0.7515, 0.8011, 0.4355], ["Ge", 0.357, 0.1305, 0.3891], ["Ge", 0.3668, 0.6207, 0.3993], ["Ge", 0.8823, 0.1269, 0.3845], ["Ge", 0.8519, 0.6392, 0.3906], ["Si", 0.1225, 0.3756, 0.3889], ["Si", 0.1365, 0.8733, 0.3968], ["Si", 0.607, 0.3732, 0.387], ["Si", 0.6251, 0.8805, 0.3813], ["Si", 0.2428, 0.995, 0.348], ["Si", 0.2488, 0.502, 0.3495], ["Si", 0.7516, 0.0031, 0.3441], ["Si", 0.7411, 0.5001, 0.3477], ["Ge", 0.0084, 0.2536, 0.3442], ["Ge", 0.0021, 0.7534, 0.3506], ["Ge", 0.4943, 0.2438, 0.3454], ["Ge", 0.4958, 0.7406, 0.3486], ["Ge", 0.1264, 0.1236, 0.3033], ["Ge", 0.3736, 0.3764, 0.3033], ["Ge", 0.1264, 0.6236, 0.3033], ["Ge", 0.3736, 0.8764, 0.3033], ["Ge", 0.6264, 0.1236, 0.3033], ["Ge", 0.8736, 0.3764, 0.3033], ["Ge", 0.6264, 0.6236, 0.3033], ["Ge", 0.8736, 0.8764, 0.3033], ["Ge", 0.0014, 0.9986, 0.259], ["Ge", 0.2486, 0.2514, 0.259], ["Ge", 0.0014, 0.4986, 0.259], ["Ge", 0.2486, 0.7514, 0.259], ["Ge", 0.5014, 0.9986, 0.259], ["Ge", 0.7486, 0.2514, 0.259], ["Ge", 0.5014, 0.4986, 0.259], ["Ge", 0.7486, 0.7514, 0.259], ["Ge", 0.3736, 0.1236, 0.2157], ["Ge", 0.3736, 0.6236, 0.2157], ["Ge", 0.8736, 0.1236, 0.2157], ["Ge", 0.8736, 0.6236, 0.2157], ["Si", 0.1264, 0.3764, 0.2157], ["Si", 0.1264, 0.8764, 0.2157], ["Si", 0.6264, 0.3764, 0.2157], ["Si", 0.6264, 0.8764, 0.2157], ["Si", 0.2486, 0.9986, 0.1733], ["Si", 0.2486, 0.4986, 0.1733], ["Si", 0.7486, 0.9986, 0.1733], ["Si", 0.7486, 0.4986, 0.1733], ["Ge", 0.0014, 0.2514, 0.1733], ["Ge", 0.0014, 0.7514, 0.1733], ["Ge", 0.5014, 0.2514, 0.1733], ["Ge", 0.5014, 0.7514, 0.1733], ["Ge", 0.1264, 0.1236, 0.13], ["Ge", 0.3736, 0.3764, 0.13], ["Ge", 0.1264, 0.6236, 0.13], ["Ge", 0.3736, 0.8764, 0.13], ["Ge", 0.6264, 0.1236, 0.13], ["Ge", 0.8736, 0.3764, 0.13], ["Ge", 0.6264, 0.6236, 0.13], ["Ge", 0.8736, 0.8764, 0.13], ["Ge", 0.9996, 0.9947, 0.0814], ["Ge", 0.2652, 0.2367, 0.0888], ["Ge", 0.9984, 0.5033, 0.0855], ["Ge", 0.2444, 0.7521, 0.0836], ["Ge", 0.5047, 0.9941, 0.0847], ["Ge", 0.7522, 0.2506, 0.0865], ["Ge", 0.5006, 0.4992, 0.0866], ["Ge", 0.7447, 0.7622, 0.0861], ["Ge", 0.3613, 0.095, 0.0402], ["Ge", 0.3752, 0.6257, 0.0407], ["Ge", 0.8724, 0.1333, 0.0386], ["Ge", 0.8541, 0.626, 0.0436], ["Si", 0.1367, 0.3671, 0.0523], ["Si", 0.1294, 0.873, 0.0349], ["Si", 0.6269, 0.3761, 0.0456], ["Si", 0.6382, 0.8919, 0.0371], ["Si", 0.2285, 0.0028, 0.9843], ["Si", 0.2928, 0.4443, 0.0145], ["Si", 0.7225, 0.0663, 0.9888], ["Si", 0.7268, 0.5082, 0.0005], ["Ge", 0.0543, 0.2212, 0.0069], ["Ge", 0.9836, 0.7446, 0.998], ["Ge", 0.4952, 0.2401, 0.0113], ["Ge", 0.5347, 0.7299, 0.0026], ["Si", 0.2774, 0.1695, 0.5846], ["Si", 0.4673, 0.1771, 0.7363], ["N", 0.3873, 0.7982, 0.5971], ["N", 0.7684, 0.1245, 0.6751], ["Si", 0.9569, 0.6008, 0.7382], ["N", 0.7482, 0.6988, 0.826], ["Si", 0.9432, 0.5192, 0.8662], ["N", 0.6805, 0.3468, 0.7018], ["N", 0.9158, 0.6996, 0.7003], ["N", 0.0955, 0.5428, 0.4532], ["N", 0.6222, 0.4138, 0.9305], ["Si", 0.6294, 0.7658, 0.7963], ["Si", 0.2575, 0.7533, 0.6217], ["Si", 0.8549, 0.135, 0.9072], ["N", 0.001, 0.4309, 0.9037], ["N", 0.3938, 0.9484, 0.8285], ["N", 0.8444, 0.401, 0.4517], ["N", 0.0184, 0.369, 0.5986], ["Si", 0.739, 0.4808, 0.4851], ["N", 0.5016, 0.7942, 0.9529], ["N", 0.1648, 0.0077, 0.8652], ["N", 0.3066, 0.9534, 0.9453], ["N", 0.1788, 0.3666, 0.8093], ["N", 0.6034, 0.163, 0.7561], ["Si", 0.3861, 0.9231, 0.5627], ["N", 0.191, 0.708, 0.4995], ["N", 0.2936, 0.2147, 0.6351], ["N", 0.7085, 0.5898, 0.6782], ["Si", 0.3208, 0.6282, 0.8998], ["N", 0.0052, 0.6599, 0.8714], ["N", 0.369, 0.2727, 0.5542], ["Si", 0.8527, 0.7523, 0.7901], ["N", 0.4002, 0.519, 0.926], ["Si", 0.3622, 0.3614, 0.9316], ["N", 0.889, 0.8075, 0.6159], ["N", 0.0003, 0.8548, 0.5352], ["Si", 0.0033, 0.9792, 0.7705], ["Si", 0.9118, 0.8229, 0.6697], ["Si", 0.7172, 0.151, 0.6237], ["N", 0.8296, 0.4502, 0.9659], ["Si", 0.145, 0.9366, 0.6964], ["N", 0.5958, 0.6499, 0.8951], ["N", 0.6545, 0.7394, 0.6037], ["Si", 0.3876, 0.6272, 0.7545], ["Si", 0.0896, 0.163, 0.514], ["N", 0.2523, 0.5533, 0.8584], ["Si", 0.7695, 0.4605, 0.7006], ["N", 0.8408, 0.2364, 0.6052], ["N", 0.0104, 0.0515, 0.4881], ["Si", 0.2496, 0.4034, 0.8556], ["N", 0.0648, 0.4938, 0.7392], ["Si", 0.4223, 0.5501, 0.6588], ["N", 0.192, 0.4441, 0.5284], ["N", 0.4623, 0.2567, 0.9108], ["N", 0.5648, 0.2285, 0.6133], ["N", 0.9967, 0.9452, 0.675], ["N", 0.5083, 0.1694, 0.6875], ["Si", 0.3254, 0.3571, 0.7886], ["N", 0.9949, 0.2849, 0.5174], ["N", 0.5372, 0.9312, 0.8952], ["Si", 0.5532, 0.5494, 0.9325], ["Si", 0.1192, 0.5677, 0.5033], ["Si", 0.6755, 0.5962, 0.6263], ["Si", 0.7347, 0.8533, 0.6236], ["N", 0.7679, 0.199, 0.4734], ["N", 0.0246, 0.0958, 0.8065], ["N", 0.4038, 0.8708, 0.4576], ["N", 0.5575, 0.1443, 0.8396], ["N", 0.2154, 0.0648, 0.699], ["Si", 0.6809, 0.0936, 0.494], ["Si", 0.609, 0.2603, 0.9292], ["N", 0.6108, 0.1343, 0.5392], ["Si", 0.7701, 0.4112, 0.9179], ["N", 0.792, 0.1286, 0.8072], ["N", 0.1406, 0.7643, 0.5867], ["Si", 0.4335, 0.2139, 0.8607], ["N", 0.6135, 0.5965, 0.9804], ["N", 0.7645, 0.6126, 0.5131], ["Si", 0.5071, 0.6994, 0.5859], ["Si", 0.6614, 0.203, 0.705], ["Si", 0.918, 0.171, 0.7786], ["N", 0.6009, 0.5205, 0.4704], ["N", 0.3498, 0.4745, 0.7562], ["N", 0.2293, 0.3332, 0.9031], ["N", 0.3707, 0.3456, 0.9846], ["N", 0.7565, 0.2533, 0.9081], ["Si", 0.0468, 0.7001, 0.9232], ["Si", 0.858, 0.3008, 0.4984], ["N", 0.8802, 0.8878, 0.4551], ["N", 0.2099, 0.7653, 0.8202], ["Si", 0.8228, 0.4168, 0.7864], ["N", 0.5832, 0.0147, 0.4648], ["N", 0.1686, 0.3233, 0.6987], ["Si", 0.7948, 0.9825, 0.8234], ["N", 0.7569, 0.844, 0.6755], ["N", 0.3842, 0.7594, 0.8811], ["N", 0.1231, 0.1586, 0.5691], ["N", 0.2144, 0.2176, 0.4892], ["Si", 0.8371, 0.5275, 0.5492], ["N", 0.9929, 0.6903, 0.7793], ["N", 0.907, 0.4141, 0.6746], ["N", 0.4077, 0.3984, 0.6725], ["N", 0.3848, 0.3418, 0.8365], ["Si", 0.9243, 0.0837, 0.6843], ["N", 0.0505, 0.3366, 0.9671], ["Si", 0.603, 0.7994, 0.913], ["Si", 0.6623, 0.2096, 0.8035], ["Si", 0.6517, 0.9914, 0.5565], ["N", 0.881, 0.0021, 0.8735], ["Si", 0.7542, 0.7161, 0.7046], ["Si", 0.5325, 0.8809, 0.4887], ["N", 0.9505, 0.3122, 0.7605], ["N", 0.8076, 0.0304, 0.9453], ["N", 0.3506, 0.2562, 0.7499], ["N", 0.6327, 0.7737, 0.4738], ["N", 0.2851, 0.6196, 0.647], ["N", 0.9354, 0.0801, 0.7368], ["Si", 0.2967, 0.3368, 0.513], ["Si", 0.2971, 0.0466, 0.8525], ["N", 0.9905, 0.54, 0.5375], ["N", 0.2195, 0.8223, 0.6698], ["N", 0.9721, 0.823, 0.9431], ["N", 0.802, 0.527, 0.8846], ["Si", 0.4461, 0.2563, 0.6493], ["N", 0.4311, 0.6441, 0.7038], ["N", 0.1911, 0.7035, 0.9113], ["Si", 0.1814, 0.1843, 0.6724], ["N", 0.2472, 0.6937, 0.744], ["N", 0.5056, 0.6572, 0.5365], ["Si", 0.8585, 0.9014, 0.9194], ["N", 0.725, 0.7519, 0.7547], ["N", 0.8938, 0.8972, 0.7967], ["N", 0.7956, 0.5133, 0.6016], ["Si", 0.3646, 0.7941, 0.8295], ["Si", 0.9791, 0.4674, 0.9563], ["N", 0.1094, 0.8928, 0.7486], ["Si", 0.4935, 0.1831, 0.5675], ["Si", 0.0518, 0.4117, 0.7856], ["Si", 0.0352, 0.0725, 0.8589], ["N", 0.8244, 0.5193, 0.7468], ["N", 0.6135, 0.1723, 0.9739], ["Si", 0.1376, 0.7604, 0.7727], ["N", 0.9435, 0.4592, 0.8186], ["N", 0.7787, 0.3951, 0.5273], ["Si", 0.3121, 0.3779, 0.7137], ["N", 0.2659, 0.9233, 0.5321], ["N", 0.5216, 0.5727, 0.6197], ["N", 0.5306, 0.9055, 0.541], ["Si", 0.9971, 0.8002, 0.5828], ["N", 0.9995, 0.1831, 0.8952], ["N", 0.4688, 0.7208, 0.7936], ["Si", 0.1644, 0.8205, 0.5347], ["N", 0.3682, 0.3685, 0.4653], ["N", 0.6505, 0.9166, 0.8184], ["N", 0.6987, 0.9967, 0.6062], ["Si", 0.9072, 0.9417, 0.5049], ["N", 0.0292, 0.6084, 0.9657], ["Si", 0.0797, 0.3025, 0.9165], ["Si", 0.4058, 0.8734, 0.9213], ["Si", 0.055, 0.4039, 0.5491], ["Si", 0.5393, 0.9876, 0.8453], ["Si", 0.0034, 0.2155, 0.6046], ["Si", 0.879, 0.3905, 0.6219], ["Si", 0.6144, 0.6482, 0.5036], ["Si", 0.2871, 0.7028, 0.6931], ["N", 0.7695, 0.9873, 0.5218], ["Si", 0.0254, 0.3766, 0.7071], ["N", 0.1357, 0.1154, 0.9781], ["N", 0.3926, 0.067, 0.5802], ["N", 0.0295, 0.1731, 0.6549], ["N", 0.755, 0.7961, 0.9071], ["Si", 0.1546, 0.675, 0.8584], ["N", 0.7042, 0.3514, 0.8041], ["Si", 0.7364, 0.661, 0.8767]]}, "definitions": "The barrier for holes is the channel's valence edge less the insulator's, and that for electrons is the insulator's conduction edge less the channel's. By our own rule, the glass's valence edge passes over one filled level for every 20 anions, which in oxides usually puts it 0.2 to 0.7 eV under the highest, and with nitrogen can put it further. Its conduction edge passes over up to as many empty levels that are spread over fewer than ten atoms.", "notes_on_the_results": {"why_null": "Most of this design's stacks have no gap, so charge can cross their interfaces and pin the line-up. The mean barriers are left null, as are those of each stack with no gap."}, "run_times": ["r²SCAN and HSE06 on the channel's crystal in our DFT code (8 atoms): 227 s on 16 vCPUs (AMD EPYC).", "melt, quench and vibrations of the glass with PET-MAD, 6 runs (133 atoms): 1,193 to 2,616 s each on 4 vCPUs (AMD EPYC, Intel Xeon).", "r²SCAN relaxation of the glass in our DFT code, 4 runs (133 atoms): 79 to 290 s each on 16 vCPUs (AMD EPYC, Intel Xeon).", "levels of the glass in our DFT code, once with HSE06 and twice with dielectric-dependent PBE0, 4 runs (133 atoms): 159 to 554 s each on 16 vCPUs (AMD EPYC).", "r²SCAN relaxation of the glass in our DFT code, with no result, 2 runs: 426 to 489 s each on 16 vCPUs (AMD EPYC, Intel Xeon).", "melt and quench of the insulator on the channel with PET-MAD, 10 runs (262 atoms): 1,150 to 2,037 s each on 16 vCPUs (AMD EPYC).", "r²SCAN relaxation of the stack in our DFT code, 10 runs (262 atoms): 220 to 588 s each on 16 vCPUs (Intel Xeon)."]}